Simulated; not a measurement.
{"material": "amorphous SiO₂/largely crystalline HfO₂ with an oxide layer of 75% Ca and 25% Nb", "family": "dipole layers between amorphous silica and largely crystalline hafnia", "design": {"dopant": "Nb", "codopant": "Ca", "share": 75}, "added_cations_1e14_per_cm2": {"Ca": 5.44, "Nb": 1.81}, "method": "Learned potentials made this structure. NEP89 quenched the two films, and PET-MAD relaxed them, and then, with every mass set to 25 u, melted the middle of the stack at 5000 K, held it at 3200 K for 4.5 ps, cooled it to 1400 K in 9 ps and then to 100 K, and relaxed it. r²SCAN at 500 eV (PAW, Γ point, dipole correction) then relaxed it for up to 12 steps, towards 0.12 eV/Å. Atoms tagged 0 stayed where the potentials put them, and those tagged 2 moved as one body. The undoped stacks' and crystalline oxides' values were calculated beforehand in the DFT code, with the same PAW files. A threshold shift is the vacuum step of a blank, which is the same stack with a layer of HfO₂, less this stack's.", "check_against_measurements": "This method missed its check: for six elements, differences between mean shifts were 0.32 V off, where 0.25 was allowed and predicting no change gives 0.44. That supports a large change's direction, and not its size. The other quantities are unchecked. No measured shift was compared for Ca. No measured shift was compared for Nb.", "limits": "There is no silicon channel, gate metal or fixed charge, and the layer was put at the interface by hand. The potentials have no explicit long-range electrostatics. PET-MAD's energies favour large dipoles more than r²SCAN's do, so it probably exaggerates differences between layers. The slab's free faces can set its gap. The melt's height is fixed by an assumed volume for each oxide, which the added thickness mostly repeats.", "note": "This is one small glass. Its step scatters from glass to glass by 0.6 to 1.2 V, depending on the layer, so only the mean of many is a prediction. A state's shares are as the DFT code divides it among the atoms, and another division would give other shares.", "zero_of_the_shifts": "The blank only adds HfO₂ to HfO₂, which should shift nothing, yet its vacuum step lies 0.26 ± 0.05 V from that of the stack with no layer, for an unknown cause. So the zero of these shifts is unsure by about that much, and those from the blank were mostly more negative than the measured ones.", "threshold_shift_of_all_cells_V": {"mean": -0.777, "standard_error": 0.077, "cells": 128, "mean_from_the_stack_with_no_layer": -0.513}, "r2SCAN": {"vacuum_step_hafnia_less_silica_eV": -1.427, "slab_gap_eV": 3.773, "highest_filled_state_shares": {"O": 0.94, "Si": 0.04, "Hf": 0.0, "Ca": 0.02, "Nb": 0.0}, "lowest_empty_state_shares": {"O": 0.37, "Si": 0.0, "Hf": 0.05, "Ca": 0.01, "Nb": 0.57}, "threshold_shift_V": -0.263, "largest_force_left_eV_per_angstrom": 0.036, "dopants": {"Ca": {"effective_coordination_number": 4.49, "oxygen_bond_angstrom": 2.306, "share_of_its_oxygens_on_Si": 0.58, "share_of_its_oxygens_on_Hf": 0.46}, "Nb": {"effective_coordination_number": 3.94, "oxygen_bond_angstrom": 1.903, "share_of_its_oxygens_on_Si": 0.12, "share_of_its_oxygens_on_Hf": 0.5}}, "Si_O_Si_bridges": 43, "oxygens_on_one_Si": 10, "O_O_bonds": 0}, "structure_from_the_learned_potentials": {"cell_angstrom": [10.5, 10.5, 29.0], "elements": "O O O O O O O O O Si O O Si Si O Si Si Si O O O O O O O Si O O O O O Si O O O O O O O O O O Si Si Si O Si O O O Si O O O Si Si O O Si Si Si O Si O Si Si O O Si O Si Si O Hf O O O O O O O Hf Hf O O O Hf Hf O Hf O O O Hf Hf O Hf O O O Hf O O O O O O Hf O O O O Hf O O Hf O Hf Hf O O O O Hf O Hf O O O O O Hf O Hf Hf O Hf Hf O Hf O Hf O O Ca O O Ca Ca O O O Ca O O Ca Nb O Ca O O Nb O", "tags": "1001000100101011101011011101100011011110001100100000001011101111101100002221211212211121211222111111121212112122211111221221121112222212212221221111111111111111111", "positions_angstrom": [[5.691, 4.576, 13.536], [7.977, 2.748, 7.041], [0.426, 9.484, 7.623], [1.627, 8.845, 11.092], [2.584, 2.646, 5.913], [4.185, 0.449, 6.374], [9.515, 9.741, 5.436], [1.566, 6.066, 9.952], [2.039, 4.202, 7.939], [7.746, 1.691, 8.236], [10.441, 9.538, 13.021], [6.371, 1.012, 7.779], [3.166, 1.847, 9.333], [0.568, 9.525, 5.996], [7.381, 6.661, 14.215], [5.074, 4.343, 9.418], [1.501, 7.182, 11.114], [9.56, 9.828, 8.411], [6.306, 10.392, 10.568], [1.297, 8.131, 5.499], [8.465, 6.467, 10.148], [3.859, 0.459, 9.92], [8.597, 4.931, 5.799], [8.296, 8.398, 11.98], [7.586, 2.048, 9.82], [1.095, 3.989, 15.159], [0.085, 3.268, 6.411], [4.842, 7.187, 13.514], [5.099, 4.374, 11.048], [8.351, 9.051, 7.655], [9.152, 0.88, 8.24], [5.559, 10.349, 7.032], [7.744, 4.415, 11.848], [10.441, 7.033, 11.608], [2.138, 6.81, 7.675], [2.31, 2.582, 10.425], [9.612, 9.019, 9.846], [6.249, 2.256, 12.051], [0.428, 4.15, 13.681], [9.245, 4.48, 8.383], [2.243, 1.184, 8.065], [7.773, 6.522, 7.75], [9.175, 7.757, 10.782], [3.853, 7.908, 12.437], [9.147, 3.828, 6.875], [1.614, 5.299, 5.616], [6.28, 3.918, 12.087], [8.038, 7.598, 5.413], [1.598, 0.23, 5.663], [6.657, 4.666, 9.01], [1.607, 3.85, 6.421], [4.051, 5.562, 8.933], [10.165, 6.702, 6.779], [6.602, 9.758, 5.892], [7.096, 1.205, 11.134], [1.216, 6.734, 6.34], [1.729, 0.746, 12.903], [5.619, 0.726, 14.271], [4.944, 9.773, 9.907], [2.69, 1.112, 6.496], [5.893, 6.101, 14.277], [5.419, 5.73, 15.815], [8.795, 9.71, 12.809], [4.49, 8.61, 11.075], [1.546, 9.729, 12.51], [8.066, 5.465, 8.931], [4.449, 2.904, 8.907], [8.342, 0.562, 12.015], [8.619, 6.443, 6.377], [5.19, 9.317, 8.264], [2.451, 5.576, 8.687], [8.099, 9.102, 6.043], [5.652, 3.915, 21.769], [4.182, 7.416, 23.157], [2.886, 2.169, 23.532], [4.331, 5.674, 19.545], [5.329, 9.165, 23.582], [7.147, 7.328, 17.886], [8.621, 1.526, 15.3], [8.181, 3.917, 21.579], [8.455, 4.436, 15.204], [6.768, 5.665, 22.06], [1.518, 2.169, 22.057], [1.803, 2.14, 19.929], [9.576, 9.145, 19.549], [4.69, 0.442, 17.919], [1.519, 9.167, 22.054], [0.602, 5.678, 18.136], [0.08, 2.165, 23.583], [3.211, 0.414, 19.443], [0.67, 9.073, 16.027], [2.887, 9.17, 23.529], [2.885, 5.672, 23.53], [4.182, 0.416, 23.159], [8.449, 3.97, 19.523], [4.315, 2.183, 19.72], [3.232, 3.922, 19.46], [6.41, 9.275, 16.211], [9.811, 7.357, 17.763], [4.662, 3.848, 17.807], [5.817, 9.184, 18.227], [2.932, 7.417, 21.572], [1.796, 9.153, 19.826], [5.327, 5.665, 23.582], [4.324, 9.18, 19.701], [8.136, 5.668, 23.536], [7.062, 2.23, 19.928], [5.828, 2.137, 18.311], [0.402, 3.918, 21.77], [7.06, 9.127, 19.874], [0.403, 7.418, 21.769], [0.08, 9.167, 23.582], [9.433, 7.417, 23.162], [9.608, 2.189, 19.666], [7.244, 3.932, 17.857], [5.72, 5.736, 18.022], [1.876, 0.49, 17.914], [0.559, 9.209, 18.048], [4.181, 3.915, 23.16], [8.182, 0.417, 21.577], [9.891, 0.486, 17.791], [8.138, 2.169, 23.537], [8.183, 7.416, 21.578], [0.62, 2.164, 18.239], [1.802, 5.72, 19.877], [6.769, 2.168, 22.062], [1.887, 7.376, 17.859], [6.493, 2.273, 16.25], [7.026, 5.63, 19.845], [2.932, 0.418, 21.573], [5.654, 0.418, 21.77], [9.434, 0.416, 23.16], [0.403, 0.417, 21.766], [1.517, 5.669, 22.056], [3.202, 7.452, 19.44], [5.328, 2.166, 23.587], [6.77, 9.167, 22.059], [8.545, 0.411, 19.455], [5.656, 7.416, 21.769], [9.432, 3.916, 23.163], [8.137, 9.17, 23.535], [8.472, 7.375, 19.426], [2.929, 3.918, 21.575], [0.079, 5.668, 23.584], [0.193, 0.542, 15.059], [1.807, 3.9, 18.055], [9.626, 5.649, 19.643], [2.07, 2.915, 12.52], [9.1, 5.379, 13.152], [8.24, 9.707, 14.329], [0.316, 2.719, 15.993], [0.974, 5.438, 15.998], [2.13, 7.481, 15.585], [2.79, 8.881, 13.333], [7.201, 0.48, 17.989], [8.242, 7.852, 15.893], [6.885, 0.426, 15.404], [4.611, 7.497, 17.857], [4.705, 3.493, 15.414], [2.612, 3.503, 14.847], [2.762, 6.729, 12.044], [8.496, 3.14, 16.333], [9.715, 3.88, 17.815]]}, "structure_after_r2SCAN": {"cell_angstrom": [10.5, 10.5, 29.0], "elements": "O O O O O O O O O Si O O Si Si O Si Si Si O O O O O O O Si O O O O O Si O O O O O O O O O O Si Si Si O Si O O O Si O O O Si Si O O Si Si Si O Si O Si Si O O Si O Si Si O Hf O O O O O O O Hf Hf O O O Hf Hf O Hf O O O Hf Hf O Hf O O O Hf O O O O O O Hf O O O O Hf O O Hf O Hf Hf O O O O Hf O Hf O O O O O Hf O Hf Hf O Hf Hf O Hf O Hf O O Ca O O Ca Ca O O O Ca O O Ca Nb O Ca O O Nb O", "tags": "1001000100101011101011011101100011011110001100100000001011101111101100002221211212211121211222111111121212112122211111221221121112222212212221221111111111111111111", "positions_angstrom": [[5.804, 4.63, 13.386], [7.977, 2.748, 7.041], [0.426, 9.484, 7.623], [1.721, 8.855, 10.953], [2.584, 2.646, 5.913], [4.185, 0.449, 6.374], [9.515, 9.741, 5.436], [1.564, 6.045, 9.95], [2.039, 4.202, 7.939], [7.746, 1.691, 8.236], [10.555, 9.609, 12.819], [6.371, 1.012, 7.779], [3.207, 1.876, 9.268], [0.568, 9.525, 5.996], [7.506, 6.7, 13.927], [5.072, 4.331, 9.361], [1.547, 7.207, 11.063], [9.56, 9.828, 8.411], [6.344, 10.409, 10.539], [1.297, 8.131, 5.499], [8.514, 6.482, 10.133], [3.907, 0.511, 9.899], [8.597, 4.931, 5.799], [8.34, 8.454, 11.928], [7.582, 2.088, 9.796], [1.252, 4.104, 14.883], [0.085, 3.268, 6.411], [4.91, 7.221, 13.404], [5.067, 4.301, 10.989], [8.351, 9.051, 7.655], [9.152, 0.88, 8.24], [5.559, 10.349, 7.032], [7.769, 4.392, 11.615], [10.493, 7.091, 11.581], [2.138, 6.81, 7.675], [2.346, 2.682, 10.291], [9.657, 9.039, 9.831], [6.285, 2.258, 12.025], [0.569, 4.234, 13.417], [9.245, 4.48, 8.383], [2.243, 1.184, 8.065], [7.773, 6.522, 7.75], [9.213, 7.784, 10.75], [3.921, 7.937, 12.33], [9.147, 3.828, 6.875], [1.614, 5.299, 5.616], [6.323, 3.909, 11.962], [8.038, 7.598, 5.413], [1.598, 0.23, 5.663], [6.657, 4.666, 9.01], [1.607, 3.85, 6.421], [4.051, 5.562, 8.933], [10.165, 6.702, 6.779], [6.602, 9.758, 5.892], [7.13, 1.222, 11.099], [1.216, 6.734, 6.34], [1.857, 0.806, 12.719], [5.8, 0.672, 14.109], [4.978, 9.81, 9.872], [2.69, 1.112, 6.496], [6.028, 6.154, 14.083], [5.605, 5.795, 15.624], [8.914, 9.773, 12.691], [4.547, 8.612, 10.975], [1.656, 9.789, 12.344], [8.066, 5.465, 8.931], [4.482, 2.904, 8.792], [8.42, 0.616, 11.922], [8.619, 6.443, 6.377], [5.19, 9.317, 8.264], [2.451, 5.576, 8.687], [8.099, 9.102, 6.043], [5.9, 4.009, 21.447], [4.43, 7.509, 22.835], [3.134, 2.262, 23.21], [4.553, 5.758, 19.272], [5.577, 9.259, 23.26], [7.365, 7.386, 17.613], [8.779, 1.648, 14.994], [8.43, 4.01, 21.257], [8.629, 4.555, 14.939], [7.016, 5.759, 21.738], [1.766, 2.262, 21.735], [2.035, 2.242, 19.601], [9.806, 9.253, 19.223], [4.917, 0.526, 17.614], [1.767, 9.261, 21.732], [0.815, 5.778, 17.83], [0.328, 2.259, 23.261], [3.434, 0.504, 19.124], [0.933, 9.158, 15.735], [3.135, 9.264, 23.207], [3.134, 5.765, 23.208], [4.43, 0.509, 22.837], [8.682, 4.07, 19.213], [4.542, 2.263, 19.433], [3.44, 4.007, 19.148], [6.601, 9.28, 15.962], [10.028, 7.456, 17.453], [4.861, 3.925, 17.541], [6.022, 9.244, 17.936], [3.18, 7.511, 21.25], [2.026, 9.25, 19.502], [5.575, 5.758, 23.26], [4.543, 9.272, 19.407], [8.384, 5.762, 23.214], [7.307, 2.296, 19.608], [6.036, 2.227, 18.032], [0.65, 4.012, 21.448], [7.303, 9.244, 19.549], [0.651, 7.511, 21.447], [0.328, 9.261, 23.26], [9.681, 7.51, 22.84], [9.841, 2.278, 19.336], [7.441, 4.024, 17.579], [5.942, 5.813, 17.775], [2.1, 0.596, 17.591], [0.793, 9.297, 17.73], [4.429, 4.008, 22.838], [8.43, 0.511, 21.256], [10.108, 0.579, 17.442], [8.386, 2.262, 23.215], [8.432, 7.51, 21.256], [0.841, 2.261, 17.914], [2.032, 5.806, 19.56], [7.017, 2.261, 21.74], [2.108, 7.459, 17.551], [6.664, 2.386, 15.966], [7.263, 5.716, 19.554], [3.18, 0.511, 21.251], [5.902, 0.511, 21.448], [9.683, 0.509, 22.839], [0.651, 0.511, 21.444], [1.765, 5.762, 21.734], [3.422, 7.538, 19.132], [5.577, 2.26, 23.265], [7.018, 9.26, 21.737], [8.767, 0.509, 19.114], [5.904, 7.51, 21.447], [9.68, 4.01, 22.842], [8.386, 9.263, 23.213], [8.714, 7.476, 19.119], [3.177, 4.011, 21.253], [0.327, 5.761, 23.262], [0.342, 0.621, 14.84], [2.02, 3.998, 17.732], [9.856, 5.75, 19.341], [2.219, 2.988, 12.359], [9.199, 5.351, 12.855], [8.471, 9.777, 14.24], [0.5, 2.823, 15.706], [1.138, 5.549, 15.704], [2.379, 7.568, 15.288], [2.885, 8.949, 13.191], [7.428, 0.588, 17.614], [8.417, 7.857, 15.613], [7.072, 0.491, 15.253], [4.827, 7.576, 17.579], [4.833, 3.568, 15.219], [2.772, 3.631, 14.588], [2.803, 6.761, 11.999], [8.672, 3.236, 16.044], [9.918, 3.993, 17.51]]}, "run_times": ["melt and quench of 2 cells with the learned potential PET-MAD, 64 runs (163 atoms): 3,437 to 7,328 s each on 4 vCPUs (AMD EPYC).", "r²SCAN relaxation, 128 runs (163 atoms): 124 to 927 s each on 16 vCPUs (AMD EPYC, Intel Xeon).", "HSE06 single point, 4 runs (163 atoms): 582 to 1,084 s each on 16 vCPUs (AMD EPYC, Intel Xeon)."]}